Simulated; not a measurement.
{"formula": "Hf3NbSn2C2", "space_group": "P3m1", "property": "electric field gradients and quadrupole couplings", "method": {"name": "r²SCAN", "program": "dft", "known_error": "In our tests on 74 crystals, 83 quadrupole couplings of various elements lay typically 10% from the measured ones, and within 25% four times in five, though small ones can be far off."}, "notes": ["The gradients are for atoms at rest. Vzz is the tensor's principal value of largest size. A coupling is the size of eQVzz/h, for the isotope's tabulated quadrupole moment Q (Stone, IAEA, INDC(NDS)-0833, 2021). A site's number counts its element's sites in the structure's order.", "Spin–orbit coupling is left out, which can move the gradients at and beside Hf and Sn. In our tests it moved some heavy elements' by next to nothing, and Bi's in Bi₂Se₃ by over half.", "The remaining notes are on the crystal's structure and ground state.", "r²SCAN puts grey tin, the reference for Sn, about 0.1 eV per atom too far below white tin, the metal (against the real difference in Mehl et al., arXiv:2010.07168). So a metal's formation energy can be about 0.1 eV too high for each Sn atom, as our fit to measured intermetallics also finds, with a wide scatter. That changes its energy above the hull only where elemental Sn is a competing phase."], "structure": {"cell": {"a": 3.301, "c": 14.326}, "sites": [["Hf", "1a", 0, 0, 0], ["Hf", "1a", 0, 0, 0.3337], ["Hf", "1b", "1/3", "2/3", 0.5059], ["Nb", "1b", "1/3", "2/3", 0.8324], ["Sn", "1a", 0, 0, 0.6729], ["Sn", "1b", "1/3", "2/3", 0.1673], ["C", "1c", "2/3", "1/3", 0.4196], ["C", "1c", "2/3", "1/3", 0.9155]], "relaxed_in": "r²SCAN", "starting_structure": "a calculated one from the Open Quantum Materials Database"}, "values": {"sites": {"Hf1": {"Vzz_1e21_V_per_m2": 9.7, "asymmetry": 0.0, "isotope": "177Hf", "quadrupole_coupling_size_MHz": 791, "highest_NQR_line_MHz": 169}, "Hf2": {"Vzz_1e21_V_per_m2": 9.5, "asymmetry": 0.0, "isotope": "177Hf", "quadrupole_coupling_size_MHz": 775, "highest_NQR_line_MHz": 166}, "Hf3": {"Vzz_1e21_V_per_m2": 10.6, "asymmetry": 0.0, "isotope": "177Hf", "quadrupole_coupling_size_MHz": 861, "highest_NQR_line_MHz": 185}, "Nb": {"Vzz_1e21_V_per_m2": 0.69, "asymmetry": 0.0, "Vzz_axis": "along c", "isotope": "93Nb", "quadrupole_coupling_size_MHz": 5.36, "highest_NQR_line_MHz": 0.893}, "Sn1": {"Vzz_1e21_V_per_m2": -27.5, "asymmetry": 0.0}, "Sn2": {"Vzz_1e21_V_per_m2": -27.4, "asymmetry": 0.0}, "C1": {"Vzz_1e21_V_per_m2": 0.16, "asymmetry": 0.0}, "C2": {"Vzz_1e21_V_per_m2": 0.0}}}, "ground_state": {"method": "r²SCAN", "program": "dft", "energy_above_hull_meV_per_atom": 16, "magnetic_order": "none"}, "notes_on_the_results": {"notes": ["By Löwdin's projections, Nb's d orbitals hold 4.18 electrons, and dxy + dx²−y² − (dxz + dyz)/2 − dz² is −0.09, with z along the axis of Vzz. These counts move charge from anions to cations, so they compare only between sites with like neighbours, and to about 0.03 electron. A positive imbalance makes Vzz more positive, but uneven p orbitals, which aren't counted, often outweigh it.", "At C2, Vzz is under 0.005 in size, and is counted as zero.", "At Hf1, Hf2, Hf3, Sn1, Sn2 and C1, a coarser mesh of k-points may change the gradient by up to a quarter, or by 0.04 × 10²¹ V/m² where it is small."]}, "run_times": {"this_property": ["r²SCAN single point with electric field gradients, 2 runs (8 atoms): 18 s (1,805 k-points) and 29 s (3,528 k-points) on 16 vCPUs (AMD EPYC).", "r²SCAN single point (8 atoms, 900 k-points): 38 s on 4 vCPUs (AMD EPYC).", "Together these used 15 vCPU-minutes."]}}